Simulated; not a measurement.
{"formula": "Zr6AuZn5", "space_group": "Immm", "property": "Bader charges", "method": {"name": "r²SCAN, with Bader's analysis of the density", "program": "our DFT code", "known_error": "In our tests on over 100 crystals, our DFT code's and VASP's mean charges of an element differed by 0.01 e in the median, and by about 0.3 e at most, in perchlorates, where our DFT code's match a calculation with all the electrons."}, "notes": ["Sites are numbered by element in the order of the structure's list, and are given only where an element's atoms differ by 0.05 e or more.", "A Bader charge is not an oxidation state: in a salt it's usually smaller, and in an alloy it also counts how the atoms share the space.", "Our own script averages the atoms' charges, and gives any maximum of the density on a bond between two like atoms of a non-metal or metalloid to those atoms.", "Electrons between the atoms, as in an electride, count as an atom's unless the density has a maximum there.", "The values leave out spin–orbit coupling."], "values": {"mean_charges_e": {"Zr": 1.17, "Au": -1.83, "Zn": -1.04}, "charges_of_unlike_sites_e": {"Zr1": 1.23, "Zr2": 1.15, "Zn1": -0.99, "Zn2": -0.98, "Zn3": -1.14}, "mean_basin_volumes_Å3": {"Zr": 16.6, "Au": 25.8, "Zn": 19.8}}, "structure": {"cell": {"a": 4.747, "b": 6.642, "c": 14.226}, "sites": [["Zr", "4g", 0, 0.2559, 0], ["Zr", "8l", 0, 0.2473, 0.3314], ["Au", "2b", 0, 0.5, 0.5], ["Zn", "2c", 0.5, 0.5, 0], ["Zn", "4i", 0, 0, 0.1654], ["Zn", "4j", 0.5, 0, 0.3326]], "relaxed_in": "r²SCAN", "starting_structure": "a calculated one from the Alexandria database"}, "ground_state": {"method": "r²SCAN", "program": "our DFT code", "energy_above_hull_meV_per_atom": 40, "magnetic_order": "none"}, "run_times": {"this_property": ["Our DFT code, r²SCAN single point with Bader charges (12 atoms, 432 k-points): 13 s on 16 vCPUs (AMD EPYC)."]}}